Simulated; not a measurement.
{"formula": "YNi2B2C", "space_group": "I4/mmm", "property": "cell", "units": {"volume": "Å³ per atom", "a": "Å", "c": "Å"}, "notes": ["A calculated cell leaves out zero-point and thermal expansion, unless its method names them.", "The starting structure is a calculated one from the Materials Project, with 6 atoms in the primitive cell.", "Each ground state has the lowest of a few collinear magnetic orders, which needn't be the real crystal's.", "A method without structure_from relaxed the crystal itself. Its time sums all of its runs on this crystal, with any search of magnetic orders. A method with structure_from starts from that ground state, whose runs its time leaves out, and so does one with relaxed_again_from, which then relaxes the crystal by its own method. Runs on elements and free atoms, which many crystals share, are mostly left out too. Machines differ, so like runs' times can differ severalfold. K-points are counted before symmetry."], "calculated": {"the local density approximation": [{"method": "LDA", "program": "our DFT code", "values": {"volume": 10.27, "a": 3.474, "c": 10.211}, "magnetic_order": "none", "vCPU_hours": 0.058, "longest_run": "Our DFT code, LDA relaxation (6 atoms, 800 k-points, 7 steps): 26 s on 4 vCPUs (Intel Xeon)"}], "GGAs": [{"method": "BLYP", "program": "our DFT code", "values": {"volume": 11.3, "a": 3.59, "c": 10.522}, "magnetic_order": "none", "vCPU_hours": 0.11, "longest_run": "Our DFT code, BLYP relaxation (6 atoms, 576 k-points, 7 steps): 12 s on 4 vCPUs (AMD EPYC)"}, {"method": "PBE", "program": "our DFT code", "values": {"volume": 10.9, "a": 3.541, "c": 10.426}, "magnetic_order": "none", "vCPU_hours": 0.097, "longest_run": "Our DFT code, PBE single point (12 atoms, 256 k-points, spin-polarised, light settings): 17 s on 4 vCPUs (Intel Xeon)"}, {"method": "PBEsol", "program": "our DFT code", "values": {"volume": 10.55, "a": 3.503, "c": 10.319}, "magnetic_order": "none", "vCPU_hours": 0.12, "longest_run": "Our DFT code, PBEsol relaxation (6 atoms, 576 k-points, 7 steps): 22 s on 4 vCPUs (Intel Xeon)"}, {"method": "revPBE", "program": "our DFT code", "values": {"volume": 11.08, "a": 3.559, "c": 10.493}, "magnetic_order": "none", "vCPU_hours": 0.1, "longest_run": "Our DFT code, revPBE relaxation (6 atoms, 576 k-points, 7 steps): 11 s on 4 vCPUs (AMD EPYC)"}, {"method": "RPBE", "program": "our DFT code", "values": {"volume": 11.14, "a": 3.566, "c": 10.517}, "magnetic_order": "none", "vCPU_hours": 0.098, "longest_run": "Our DFT code, RPBE relaxation (6 atoms, 576 k-points, 7 steps): 11 s on 4 vCPUs (AMD EPYC)"}, {"method": "PBEsol, at 300 K with vibrations, on the crystal relaxed again in that", "program": "Our DFT code; the learned potential PET-OMAD; the learned potential PET-MAD; the learned potential PET-OMat", "relaxed_again_from": "r²SCAN", "calculation": "quasi-harmonic phonons", "notes": ["Learned potentials only chose its wavevectors and screened its stability."], "values": {"volume": 10.67}, "details": {"volume": "and 10.55 without them"}, "vCPU_hours": 0.81, "longest_run": "Our DFT code, PBEsol single point (12 atoms, 240 k-points): 32 s on 4 vCPUs (Intel Xeon)"}], "GGAs with dispersion forces": [{"method": "BEEF-vdW", "program": "VASP 6.6.1", "values": {"volume": 10.99, "a": 3.556, "c": 10.427}, "magnetic_order": "none"}, {"method": "optB86b-vdW", "program": "VASP 6.6.1", "values": {"volume": 10.76, "a": 3.528, "c": 10.367}, "magnetic_order": "none"}, {"method": "PBE+D3", "program": "our DFT code", "values": {"volume": 10.61, "a": 3.511, "c": 10.328}, "magnetic_order": "none", "vCPU_hours": 0.11, "longest_run": "Our DFT code, PBE+D3 relaxation (6 atoms, 576 k-points, 7 steps): 22 s on 4 vCPUs (Intel Xeon)"}, {"method": "rev-vdW-DF2", "program": "VASP 6.6.1", "values": {"volume": 10.76, "a": 3.531, "c": 10.362}, "magnetic_order": "none"}, {"method": "revPBE+D3", "program": "our DFT code", "values": {"volume": 10.52, "a": 3.5, "c": 10.306}, "magnetic_order": "none", "vCPU_hours": 0.097, "longest_run": "Our DFT code, revPBE+D3 single point (6 atoms, 512 k-points, spin-polarised, light settings): 10 s on 4 vCPUs (Intel Xeon)"}, {"method": "rVV10", "program": "VASP 6.6.1", "values": {"volume": 11.06, "a": 3.559, "c": 10.473}, "magnetic_order": "none"}, {"method": "vdW-DF-cx", "program": "VASP 6.6.1", "values": {"volume": 10.66, "a": 3.514, "c": 10.363}, "magnetic_order": "none"}, {"method": "vdW-DF2", "program": "VASP 6.6.1", "values": {"volume": 11.53, "a": 3.618, "c": 10.567}, "magnetic_order": "none"}, {"method": "vdW-DF3-opt2", "program": "VASP 6.6.1", "values": {"volume": 10.73, "a": 3.527, "c": 10.35}, "magnetic_order": "none"}], "meta-GGAs": [{"method": "LAK", "program": "VASP 6.6.1", "values": {"volume": 11.08, "a": 3.547, "c": 10.569}, "magnetic_order": "ferromagnetic, undecided"}, {"method": "MS2", "program": "VASP 6.6.1", "values": {"volume": 10.69, "a": 3.503, "c": 10.46}, "magnetic_order": "none"}, {"method": "revTPSS", "program": "VASP 6.6.1", "values": {"volume": 10.62, "a": 3.51, "c": 10.343}, "magnetic_order": "none"}, {"method": "r²SCAN", "program": "our DFT code", "values": {"volume": 10.74, "a": 3.519, "c": 10.404}, "magnetic_order": "none", "vCPU_hours": 0.3, "longest_run": "Our DFT code, r²SCAN single point (6 atoms, 512 k-points, spin-polarised, light settings): 57 s on 4 vCPUs (AMD EPYC)"}, {"method": "r²SCAN", "program": "VASP 6.6.1", "values": {"volume": 10.73, "a": 3.515, "c": 10.424}, "magnetic_order": "none"}, {"method": "r²SCAN+D3", "program": "our DFT code", "values": {"volume": 10.61, "a": 3.506, "c": 10.358}, "magnetic_order": "none", "vCPU_hours": 0.28, "longest_run": "Our DFT code, r²SCAN+D3 single point (6 atoms, 512 k-points, spin-polarised, light settings): 40 s on 4 vCPUs (Intel Xeon)"}, {"method": "r²SCAN+D4", "program": "our DFT code", "values": {"volume": 10.64, "a": 3.508, "c": 10.374}, "magnetic_order": "none", "vCPU_hours": 0.23, "longest_run": "Our DFT code, r²SCAN+D4 single point (6 atoms, 512 k-points, spin-polarised, light settings): 35 s on 4 vCPUs (Intel Xeon)"}, {"method": "r²SCAN+rVV10", "program": "our DFT code", "values": {"volume": 10.67, "a": 3.511, "c": 10.385}, "magnetic_order": "none", "vCPU_hours": 0.36, "longest_run": "Our DFT code, r²SCAN+rVV10 single point (6 atoms, 147 k-points, spin-polarised): 27 s on 4 vCPUs (Intel Xeon)"}, {"method": "r²SCAN, at 300 K with vibrations", "program": "Our DFT code; the learned potential PET-OMAD; the learned potential PET-MAD; the learned potential PET-OMat", "structure_from": "r²SCAN", "calculation": "quasi-harmonic phonons", "notes": ["Learned potentials only chose its wavevectors and screened its stability."], "values": {"volume": 10.86}, "details": {"volume": "and 10.74 without them"}, "vCPU_hours": 2.1, "longest_run": "Our DFT code, r²SCAN single point (12 atoms, 196 k-points): 75 s on 4 vCPUs (Intel Xeon)"}], "hybrid functionals": [{"method": "B3LYP", "program": "our DFT code", "values": {"volume": 10.98, "a": 3.583, "c": 10.259}, "magnetic_order": "none", "vCPU_hours": 1.2, "longest_run": "Our DFT code, B3LYP relaxation (6 atoms, 243 k-points, 5 steps): 72 s on 16 vCPUs (AMD EPYC)"}, {"method": "HSE06", "program": "our DFT code", "values": {"volume": 10.64, "a": 3.544, "c": 10.163}, "magnetic_order": "none", "vCPU_hours": 1.4, "longest_run": "Our DFT code, HSE06 relaxation (6 atoms, 243 k-points, 6 steps): 97 s on 16 vCPUs (AMD EPYC)"}, {"method": "HSE06+D3", "program": "our DFT code", "values": {"volume": 10.3, "a": 3.506, "c": 10.053}, "magnetic_order": "none", "vCPU_hours": 1.3, "longest_run": "Our DFT code, HSE06+D3 relaxation (6 atoms, 243 k-points, 6 steps): 88 s on 16 vCPUs (AMD EPYC)"}, {"method": "HSEsol", "program": "our DFT code", "values": {"volume": 10.41, "a": 3.519, "c": 10.092}, "magnetic_order": "none", "vCPU_hours": 1.4, "longest_run": "Our DFT code, HSEsol relaxation (6 atoms, 243 k-points, 6 steps): 2.0 min on 16 vCPUs (Intel Xeon)"}, {"method": "PBE0", "program": "our DFT code", "values": {"volume": 10.62, "a": 3.542, "c": 10.162}, "magnetic_order": "none", "vCPU_hours": 1.4, "longest_run": "Our DFT code, PBE0 relaxation (6 atoms, 243 k-points, 6 steps): 99 s on 16 vCPUs (AMD EPYC)"}, {"method": "r²SCAN0", "program": "our DFT code", "values": {"volume": 10.54, "a": 3.537, "c": 10.111}, "magnetic_order": "none", "vCPU_hours": 3.6, "longest_run": "Our DFT code, r²SCAN0 relaxation (6 atoms, 243 k-points, spin-polarised, 6 steps): 3.5 min on 16 vCPUs (AMD EPYC)"}, {"method": "r²SCANh", "program": "our DFT code", "values": {"volume": 10.65, "a": 3.528, "c": 10.261}, "magnetic_order": "ferromagnetic, too faint to trust", "vCPU_hours": 2.3, "longest_run": "Our DFT code, r²SCANh relaxation (6 atoms, 243 k-points, spin-polarised, 7 steps): 4.2 min on 16 vCPUs (AMD EPYC)"}]}, "without_a_value": [{"methods": ["AM05 in VASP"], "why": "Our set-up doesn't run it."}, {"methods": ["optB88-vdW in VASP"], "why": "Our set-up doesn't run it."}, {"methods": ["PBE+U in our DFT code"], "why": "Our set-up doesn't run it: PBE+U's Hubbard U and elements' energies were fitted to oxides, and don't hold in an alloy."}, {"methods": ["SCAN in VASP"], "why": "Our set-up doesn't run it."}, {"methods": ["OFR2 in VASP"], "why": "Our set-up doesn't run it."}, {"methods": ["AFQMC on the volume, on r²SCAN in our DFT code"], "why": "Our set-up doesn't run it: As it's set up here, AFQMC walks closed shells at one k-point, so it takes only an insulator without moments, and this crystal isn't one."}]}